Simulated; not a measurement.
{"formula": "VNi3", "space_group": "I4/mmm", "property": "relaxed structure and ground state", "method": {"name": "PBEsol", "program": "dft", "in_general": "The crystal is relaxed with density functional theory in a plane-wave PAW code, using PBEsol, a GGA functional, with spin. DFT starts from a learned potential's guess (PET-MAD or PET-OMat) where that lies near the starting structure, and from the starting structure too where the guess goes far. A few collinear magnetic orders are tried wherever a moment survives, and the relaxation keeps the starting symmetry unless such an order lowers it. All this is at 0 K, for perfectly ordered crystals, without zero-point energy, spin–orbit coupling, a Hubbard U or long-range dispersion forces."}, "structure": {"cell": {"a": 3.48, "c": 7.109}, "sites": [["V", "2a", 0, 0, 0], ["Ni", "2b", 0, 0, 0.5], ["Ni", "4d", 0, 0.5, 0.25]], "relaxed_in": "PBEsol", "starting_structure": "a measured one from the Crystallography Open Database", "before_relaxation": {"space_group": "I4/mmm", "cell": {"a": 3.54, "c": 7.22}, "sites": [["V", "2a", 0, 0, 0], ["Ni", "2b", 0, 0, 0.5], ["Ni", "4d", 0, 0.5, 0.25]]}}, "values": {"volume_Å3_per_atom": 10.76, "density_g_per_cm3": 8.76, "formation_energy_eV_per_atom": -0.27, "band_gap_eV": 0.0, "magnetic_order": "none"}, "measured": ["Measured at an unlisted temperature: a = 3.540 Å and c = 7.220 Å (High Temp. Alloys: Theory Des., Conf. Proc., page 115, 1984; COD 1537762). The relaxed volume is 4.8% smaller."], "notes_on_the_results": {"notes": ["Relaxed VNi₃: space group I4/mmm, 4 atoms in the primitive cell, 10.76 Å³ per atom, 8.76 g/cm³", "Neighbours: V has 12 Ni (4 at 2.46 and 8 at 2.49 Å) [cuboctahedron]. Ni1 has 4 V at 2.46 Å and 8 Ni at 2.49 Å [cuboctahedron]. Ni2 has 8 Ni (4 at 2.46 and 4 at 2.49 Å) and 4 V at 2.49 Å [cuboctahedron]. The shortest V–V distance is 3.48 Å.", "Formation energy: −0.270 eV per atom, from bcc V (space group Im-3m) and ferromagnetic fcc Ni (space group Fm-3m).", "Magnetism: no moments. No lower state came from starting with parallel or opposed spins.", "Band gap (PBEsol): none, so it is a metal. The density of states at the Fermi level, averaged over about 0.1 eV, is 0.59 per eV per atom."]}, "run_times": {"this_calculation": ["PBEsol single point, 10 runs: from 3 s (4 atoms, 800 k-points, light settings) to 12 s (8 atoms, 500 k-points, spin-polarised, light settings) on 4 vCPUs (AMD EPYC), summing to 53 s.", "PBEsol relaxation, 2 runs (4 atoms): 6 s (864 k-points, 5 steps) and 12 s (4,800 k-points, 4 steps) on 4 vCPUs (AMD EPYC).", "PBEsol single point with band energies (4 atoms, 1,024 k-points, bands at 399 k-points): 6 s on 4 vCPUs (AMD EPYC).", "Together these used 5.1 vCPU-minutes."]}}